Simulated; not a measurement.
{"formula": "SrGeO3", "space_group": "C2/c", "property": "Seebeck coefficient against doping and temperature", "of": {"carriers": "electrons"}, "method": {"name": "Boltzmann equation at a constant relaxation time, on HSE06's bands with spin–orbit coupling, as our own script fitted them to its levels and r²SCAN's", "program": "The DFT code and BoltzTraP2 26.3.1", "known_error": "In our only tests with gaps over 1 eV in r²SCAN, on three oxides and TiCoSb, whose gaps reach 2.2 eV, it fell short of all 14 measured coefficients, typically by a third. Our checks add no k-points between the lines that a note describes, so a value can occasionally be off by several times what they show, above all where many bands cross near an edge, as in a supercell."}, "notes": ["Each mass is that of one parabolic band with as many electrons and the same conductivity or Seebeck coefficient.", "The values without an axis are for grains of all orientations side by side. In so low a symmetry the axes are the conductivity's principal ones, which are found anew at each doping and temperature.", "While one sign of carrier conducts, the coefficient depends on how the relaxation time changes with energy, and not on its length. The second set of values has scattering in proportion to the density of states, which in doped crystals missed measurements by more, nearly always falling short, and sometimes had the wrong sign.", "The highest power factor is sought among the dopings of 10¹⁷ to 10²¹ per cm³ that give the coefficient the carriers' own sign, and leave the Fermi level within 0.5 eV of the gap.", "Doping only moves the Fermi level in the static crystal's bands, which is crude at 10²¹ per cm³. Phonon drag and polarons are left out, and whether the crystal can be so doped or so heated isn't calculated.", "The remaining notes are on the crystal's structure and ground state.", "The gap in r²SCAN is typically 20 to 30% too narrow, by our tests."], "values": {"net_doping_per_cm3": [1e+18, 1e+19, 1e+20, 1e+21], "seebeck_coefficient_microvolt_per_K": {"300 K": [-389, -199, -62, null], "600 K": [-479, -284, -114, null], "900 K": [-532, -336, -154, null]}, "seebeck_coefficient_with_scattering_by_density_of_states_microvolt_per_K": {"300 K": [-344, -159, -39, null], "600 K": [-431, -238, -78, null], "900 K": [-483, -287, -112, null]}, "seebeck_coefficient_by_axis_microvolt_per_K": {"best conducting": {"300 K": [-388, null, -62, null], "600 K": [-479, -284, -114, null], "900 K": [-532, -335, -154, null]}, "second": {"300 K": [-389, -199, -62, null], "600 K": [-479, -284, -114, null], "900 K": [-533, -336, -155, null]}, "third": {"300 K": [-389, -199, -62, null], "600 K": [-479, -284, -114, null], "900 K": [-533, -336, -155, null]}}, "conductivity_over_relaxation_time_1e18_per_ohm_m_s": {"300 K": [0.063, 0.62, 5.9, null], "600 K": [0.061, 0.6, 5.8, null], "900 K": [0.059, 0.59, 5.7, null]}, "conductivity_over_relaxation_time_by_axis_1e18_per_ohm_m_s": {"best conducting": {"300 K": [0.064, null, 6.0, null], "600 K": [0.062, 0.62, 5.9, null], "900 K": [0.06, 0.6, 5.8, null]}, "second": {"300 K": [0.062, 0.62, 5.9, null], "600 K": [0.06, 0.6, 5.8, null], "900 K": [0.058, 0.58, 5.6, null]}, "third": {"300 K": [0.062, 0.61, 5.8, null], "600 K": [0.06, 0.6, 5.7, null], "900 K": [0.058, 0.58, 5.6, null]}}, "fermi_level_above_the_conduction_band_bottom_eV": {"300 K": [-0.05, 0.02, 0.17, null], "600 K": [-0.16, -0.03, 0.16, null], "900 K": [-0.29, -0.1, 0.13, null]}, "conductivity_mass_in_electron_masses": {"300 K": [0.45, 0.45, 0.48, null], "600 K": [0.46, 0.47, 0.48, null], "900 K": [0.48, 0.48, 0.5, null]}, "seebeck_mass_in_electron_masses": {"300 K": [0.44, 0.44, 0.45, null], "600 K": [0.45, 0.45, 0.45, null], "900 K": [0.45, 0.45, 0.46, null]}, "highest_power_factor_over_relaxation_time_1e10_W_per_m_K2_s": {"300 K": 2.7, "600 K": 7.6, "900 K": 14}, "doping_at_that_power_factor_per_cm3": {"300 K": 3e+19, "600 K": 7e+19, "900 K": 1e+20}, "seebeck_coefficient_at_that_power_factor_microvolt_per_K": {"300 K": -133, "600 K": -133, "900 K": -136}, "gap_of_these_bands_eV": 5.29}, "structure": {"cell": {"a": 12.563, "b": 7.273, "c": 11.265, "beta": 111.34}, "sites": [["Sr", "4c", 0.25, 0.25, 0], ["Sr", "8f", 0.0858, 0.2437, 0.4993], ["Ge", "4e", 0, 0.8433, 0.25], ["Ge", "8f", 0.1295, 0.4525, 0.2464], ["O", "4e", 0, 0.3505, 0.25], ["O", "8f", 0.0506, 0.0612, 0.899], ["O", "8f", 0.1161, 0.3011, 0.7486], ["O", "8f", 0.1252, 0.4067, 0.0951], ["O", "8f", 0.2277, 0.4038, 0.3944]], "relaxed_in": "r²SCAN", "starting_structure": "a measured one from the Crystallography Open Database"}, "ground_state": {"method": "r²SCAN", "program": "dft", "energy_above_hull_meV_per_atom": 0, "magnetic_order": "none"}, "notes_on_the_results": {"notes": ["The bands are r²SCAN's, corrected by a fit to HSE06's own levels at 36 k-points. Near the edges the fit misses a point that is left out of it by about 3 meV, on average.", "The bands have a gap of 5.29 eV, against a gap of 4.14 eV in r²SCAN with spin–orbit coupling.", "Within 0.3 eV of their bottom, the conduction bands have minima at Γ (one valley).", "The sums count the calculated bands' states within 1.2 eV of the band edges, with BoltzTraP2's limit on the Fermi function's argument (fd._FD_XMAX) set to 60. For the second set, our script finds the mean squared velocity at each energy in bins of 0.005 meV, on up to eight randomly shifted k-meshes.", "BoltzTraP2 interpolated the bands from 378 k-points that symmetry leaves distinct, and misses further points near the edges by about 1 meV. The crystal's lattice planes lie up to 10.5 Å apart, so each k-point near a band edge was put on a line of 12 across the zone, at right angles to those planes. As a check, the sums were repeated with lines of half as many, and with a Fourier series that is smoother from one line to the next, each time with other random shifts. That changes the given tables of Seebeck coefficients and conductivities by 4% or less, with a coefficient's size taken as at least 86 μV/K and at most 500. Any that it changes by over 5%, or doesn't give, is null, as is an axis's coefficient wherever its conductivity is. So is any mass or power factor that rests on one, or itself changes by over 10%, or whose best doping isn't settled.", "A Seebeck coefficient is also null where the Fermi level would lie over 0.5 eV beyond the gap, which wasn't calculated."]}, "run_times": {"this_property": ["r²SCAN+SOC single point with band energies, 10 runs (30 atoms, 24 k-points): from 23 s (bands at 4 k-points) to 3.9 min (bands at 58 k-points) on 16 vCPUs, summing to 15 min.", "Gaussian-process model of a hybrid's correction to the bands, 3 runs: 2 s each on 4 vCPUs (AMD EPYC), summing to 6 s.", "HSE06+SOC single point with band energies, 5 runs (30 atoms, 15 k-points, bands at 6 k-points, light settings): 2.7 to 3.3 min each on 32 vCPUs (AMD EPYC), summing to 15 min.", "BoltzTraP2, band interpolation and Boltzmann transport, 3 runs (30 atoms, 26 bands): from 41 s (258 irreducible k-points) to 46 s (378 irreducible k-points) on 4 vCPUs (Intel Xeon), summing to 2.2 min.", "BoltzTraP2, band interpolation and search for valleys (30 atoms, 26 bands, 150 irreducible k-points): 4 s on 4 vCPUs (Intel Xeon).", "Together these used 12 vCPU-hours."]}}